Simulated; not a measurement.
{"formula": "Y2CoNi3Ga4", "space_group": "P-4m2", "property": "electric field gradients and quadrupole couplings", "method": {"name": "r²SCAN", "program": "dft", "known_error": "In our tests on 74 crystals, none a known magnet or with a U, 83 quadrupole couplings lay typically 10% from the measured ones, but small ones can be far off, and in four salts with nearly degenerate d orbitals Fe's Mössbauer splittings were mostly 1.6 to 3 times too large."}, "notes": ["The gradients are those of the magnetic state, whose order, uneven filling of the orbitals or slight distortion can give a site a gradient or an asymmetry that the structure's symmetry forbids. An NQR line leaves out the hyperfine field of that order, which would split it.", "The remaining notes are on the crystal's structure and ground state.", "r²SCAN puts the magnetic metals Cr, Fe and Co too low in energy beside many of their compounds, so one that has been made can seem unstable, most of all where that element is among its competing phases.", "r²SCAN can give a metal moments that are too large, or that the real one lacks, and can choose the wrong order."], "caution": "Some of these results are doubtful; see the notes after them.", "values": {"sites": null}, "structure": {"cell": {"a": 4.114, "c": 9.483}, "sites": [["Y", "2g", 0, 0.5, 0.242], ["Co", "1a", 0, 0, 0], ["Ni", "1b", 0.5, 0.5, 0], ["Ni", "2g", 0, 0.5, 0.629], ["Ga", "1c", 0.5, 0.5, 0.5], ["Ga", "1d", 0, 0, 0.5], ["Ga", "2g", 0, 0.5, 0.8755]], "relaxed_in": "r²SCAN", "starting_structure": "a calculated one from the Alexandria database"}, "ground_state": {"method": "r²SCAN", "program": "dft", "energy_above_hull_meV_per_atom": 44, "magnetic_order": "antiferromagnetic"}, "notes_on_the_results": {"notes": ["The gradients are for atoms at rest. Vzz is the tensor's principal value of largest size, in 10²¹ V/m², and η its asymmetry. C_Q is the size of eQVzz/h, for ⁶⁹Ga, which has spin 3/2 and Q = +171 mb (Stone, IAEA, INDC(NDS)-0833, 2021). A site's number counts its element's sites in the structure's order. None is given as a value, since a gradient at Ga didn't settle.", "At Ga1, Vzz = −2.17 along c and η = 0, so ⁶⁹Ga has C_Q = 8.99 MHz and its NQR line at 4.49 MHz. A coarser mesh of k-points changes it by 5%.", "At Ga2, Vzz = −2.04 to −1.94 along c and η = 0, so ⁶⁹Ga has C_Q = 8.01 to 8.43 MHz and its NQR line at 4.01 to 4.21 MHz.", "The gradient at Ga3 didn't settle, since its Vzz of about +0.33 changes by 0.13 on a coarser mesh of k-points.", "By Löwdin's projections, Ga1's p orbital along the axis of Vzz holds 0.90 electrons, and the two across it 0.77 each on average; Ga2's p orbital along the axis of Vzz holds 0.89 electrons, and the two across it 0.77 each on average. These counts move charge from anions to cations, so they compare only between sites with like neighbours, and to about 0.03 electron. In our tests an imbalance of under 0.2 electron followed the gradient poorly.", "Vzz at other sites: Y +1.96, Co +1.04, Ni1 +1.39, Ni2 +0.44 to +0.51 (with η = 0.90, so of unsure sign).", "At another element's site that isn't called unsure, a coarser mesh of k-points may change the gradient by up to a quarter, or by 0.04 × 10²¹ V/m² where it is small."]}, "run_times": {"this_property": ["r²SCAN single point with electric field gradients, 2 runs (40 atoms, spin-polarised): 4.6 min (100 k-points) and 7.5 min (243 k-points) on 16 vCPUs (AMD EPYC).", "r²SCAN single point (40 atoms, 144 k-points, spin-polarised): 7.5 min on 16 vCPUs (AMD EPYC).", "Together these used 5.2 vCPU-hours."]}}